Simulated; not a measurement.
{"formula": "RbLiCe2Se4", "space_group": "Cmcm", "property": "orbital make-up of the electronic states", "method": {"name": "r²SCAN+rVV10, with Löwdin's projections of the states", "program": "our DFT code", "known_error": "In our tests on 61 crystals, our DFT code and VASP agreed within 0.05 eV on a centre and 1 point on a share nine times in ten, but another choice of orbitals often changes a share by 10 to 60% of itself, and typically moves a centre by 0.1 eV, or by 0.3 for an early metal's d and 0.7 for a metal's p."}, "notes": ["Our DFT code projects the states on free atoms' orbitals, made orthogonal by Löwdin's method, and our own script averages over energy, so counts and shares are approximate.", "A shell's centre is the mean energy of the middle 80% of its filled states, over all its element's atoms, and its marks are the means around their 10% and 90% points. Its count includes its share of the bonds, so a formally empty shell has one too.", "Energies are from the valence-band top, and states are counted down to −12 eV, or −17 for Rb 4p, Ce 5d and Se 4p. A shell may have gaps between its marks, so its centre is a mean and needn't be a level. Weight in a distant band can pull a mark far out, and the centre too.", "The shares of the highest filled and the lowest empty state are means over any states that are degenerate with them. Those within 0.3 eV can differ, since a flatter band nearby can outweigh that state.", "The rest of the states lies in shells that aren't named, such as most elements' outer s, or in no orbital, as between the atoms. Most metals' empty p shells aren't projected on, so their neighbours' counts and shares take in part of that weight.", "The d shell of Ce is wide enough to take in part of the neighbours' states, so its weight in the filled states can be too high.", "These states are calculated without spin–orbit coupling, which would split Ce 4f, Rb 4p and Se 4p.", "The remaining notes are on the crystal's structure and ground state.", "r²SCAN leaves the 4f electron of trivalent Ce at the Fermi level, which can make an insulator a metal. A partly filled 4f shell has several states in r²SCAN, and a calculation can end in one that is up to 0.1 eV per atom above the lowest.", "Beside the open 4f shell of trivalent Ce, Eu or Yb, the gap in r²SCAN+rVV10 usually opens at the 4f levels, and was 4 to 8 times too narrow in our tests on five oxides.", "r²SCAN+rVV10 can choose the wrong magnetic order, or give one to a crystal that really has none."], "structure": {"cell": {"a": 4.351, "b": 14.469, "c": 14.871}, "sites": [["Rb", "4c", 0, 0.1079, 0.25], ["Li", "4c", 0, 0.8355, 0.25], ["Ce", "8f", 0, 0.3663, 0.0605], ["Se", "4a", 0, 0, 0], ["Se", "4c", 0, 0.425, 0.25], ["Se", "8f", 0, 0.2624, 0.6103]], "relaxed_in": "r²SCAN+rVV10", "starting_structure": "a calculated one from the Alexandria database"}, "values": {"filled_shells": {"Rb 4p": {"electrons_per_atom": 6.0, "centre_eV": -11.26, "lower_mark_eV": -11.4, "upper_mark_eV": -11.2}, "Ce 5d": {"electrons_per_atom": 1.7, "centre_eV": null, "lower_mark_eV": null, "upper_mark_eV": -2.2}, "Ce 4f": {"electrons_per_atom": 1.2, "centre_eV": -0.24, "lower_mark_eV": -2.1, "upper_mark_eV": 0.0}, "Se 4p": {"electrons_per_atom": 4.8, "centre_eV": -2.64, "lower_mark_eV": -3.6, "upper_mark_eV": -1.8}}, "shares_within_0.3_eV_of_the_valence_band_top_percent": {"Ce 4f": 99}, "shares_within_0.3_eV_of_the_conduction_band_bottom_percent": {"Ce 5d": 50, "Ce 4f": 43, "Se 4p": 3, "the rest": 5}, "shares_of_the_highest_filled_state_percent": {"Ce 4f": 100}, "shares_of_the_lowest_empty_state_percent": {"Ce 5d": 73, "Ce 4f": 15, "Se 4p": 4, "the rest": 9}}, "ground_state": {"method": "r²SCAN+rVV10", "program": "our DFT code", "energy_above_hull_meV_per_atom": 0, "magnetic_order": "antiferromagnetic"}, "notes_on_the_results": {"notes": ["Part of Ce 5d lies far down, among the s bands, which pull its lower mark down to −11.3 eV, and can pull its centre too, which comes out at −3.72 eV, so neither is given as a value.", "The highest energy at which Rb 4p holds most of the states is −11.11 eV, and the next band begins 7.00 eV above that."]}, "run_times": {"this_property": ["Our DFT code, r²SCAN+rVV10 single point with density of states (16 atoms, 147 k-points, 676-point k-mesh for the density of states, spin-polarised): 8.5 min on 16 vCPUs (Intel Xeon)."]}}